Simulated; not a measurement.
{"formula": "Y2Pt4In3Si", "space_group": "P-4m2", "property": "relaxed structure and formation energy", "method": {"name": "r²SCAN", "program": "our DFT code", "known_error": "On alloys and other crystals with few anions or none in our tests, it missed measured formation enthalpies by 0.05 eV per atom and volumes by 1.5% on average. Its competing phases and elements may have used any of our builds. Put on one zero, their energies agreed within 0.13 meV per atom in nine of ten, but about one magnetic run in fifty ended in another state."}, "notes": ["A learned potential took the relaxation's first steps, and DFT finished it. No distortion of lower symmetry was looked for, except any that an order of spins or orbitals brings, so the crystal may be unstable against one.", "The values with spin–orbit coupling rest on a further run, with no atom moved. All the others leave it out. In our tests on six compounds, our DFT code and VASP differed by 0.01 eV per atom on average in the coupling's effect on the formation energy.", "The hull is built from a list of measured and predicted phases of these elements, in the same method. Most of those were relaxed by a learned potential and then loosely by DFT, which in a few left the potential's cell as it was.", "In our tests the cohesive energies of 22 transition metals missed by 0.4 eV per atom on average, and a compound carries its elements' errors in proportion.", "The states at the Fermi level are averaged over about 0.1 eV.", "A label such as Pt1 counts that element's sites, in the structure's order.", "The formation energy is relative to hcp Y (ferromagnetic in r²SCAN, unlike the real metal; the moments lower that metal by about 40 meV per Y atom), fcc Pt, tetragonal In and diamond Si.", "Our list of phases has no other structure of this formula, so none was compared."], "values": {"formation_energy_eV_per_atom": -0.791, "energy_above_hull_meV_per_atom": 229, "cohesive_energy_eV_per_atom": 5.07, "band_gap_eV": 0.0, "states_at_fermi_level_per_eV_per_atom": 0.32, "unenhanced_sommerfeld_coefficient_mJ_per_K2_per_mol_of_atoms": 0.76, "density_g_per_cm3": 10.78, "volume_Å3_per_atom": 20.49, "magnetic_order": "none", "formation_energy_with_spin_orbit_eV_per_atom": -0.773, "band_gap_with_spin_orbit_eV": 0.0, "states_at_fermi_level_with_spin_orbit_per_eV_per_atom": 0.32, "dimensions_of_bonding": 3, "is_polar": false, "nearest_neighbours_Å": {"Pt–In": 2.6, "Pt–Si": 2.6, "Y–Pt": 3.18}, "neighbours": {"Y": "8 Pt (4 at 3.18 and 4 at 3.78 Å), 6 In (4 at 3.35 and 2 at 3.37 Å) and 2 Si at 3.37 Å", "Pt1 and Pt2": "4 In at 2.66 Å, 4 Pt at 2.98 Å and 4 Y at 3.78 Å", "Pt3": "3 In (2 at 2.60 and 1 at 2.61 Å), 2 Si at 2.60 Å and 4 Y at 3.18 Å", "In1": "4 Pt at 2.60 Å, 4 Si at 2.98 Å and 4 Y at 3.37 Å [distorted cuboctahedron]", "In2": "5 Pt (1 at 2.61 and 4 at 2.66 Å) and 4 Y at 3.35 Å", "Si": "4 Pt at 2.60 Å, 4 In at 2.98 Å and 4 Y at 3.37 Å [distorted cuboctahedron]"}, "lowest_mixture_of_other_formulas": [{"formula": "Y2Pt3Si2", "space_group": "Pbam", "share_of_atoms": 0.35, "formation_energy_eV_per_atom": -1.297, "structure_is_by_analogy": true}, {"formula": "PtIn2", "space_group": "Fm-3m", "share_of_atoms": 0.3, "formation_energy_eV_per_atom": -0.608, "structure_is_from": "the Materials Project"}, {"formula": "YPt2In", "space_group": "P6_3/mmc", "share_of_atoms": 0.2, "formation_energy_eV_per_atom": -1.073, "structure_is_from": "the Materials Project"}, {"formula": "YPtIn", "space_group": "P-62m", "share_of_atoms": 0.15, "formation_energy_eV_per_atom": -1.126, "structure_is_from": "the Materials Project"}], "energy_above_that_mixture_meV_per_atom": 229}, "structure": {"cell": {"a": 4.216, "c": 11.528}, "sites": [["Y", "2g", 0, 0.5, 0.2723], ["Pt", "1a", 0, 0, 0], ["Pt", "1b", 0.5, 0.5, 0], ["Pt", "2g", 0, 0.5, 0.6325], ["In", "1c", 0.5, 0.5, 0.5], ["In", "2g", 0, 0.5, 0.8592], ["Si", "1d", 0, 0, 0.5]], "relaxed_in": "r²SCAN", "before_relaxation": {"source": "a guess, made by putting other elements into a known structure and scaling its cell", "space_group": "P-4m2", "cell": {"a": 4.435, "c": 10.371}, "sites": [["Y", "2g", 0, 0.5, 0.256], ["Pt", "1a", 0, 0, 0], ["Pt", "1b", 0.5, 0.5, 0], ["Pt", "2g", 0, 0.5, 0.6247], ["In", "1c", 0.5, 0.5, 0.5], ["In", "2g", 0, 0.5, 0.8734], ["Si", "1d", 0, 0, 0.5]]}}, "notes_on_the_results": {"notes": ["No lower state came from starting with parallel or opposed spins."]}, "run_times": {"relaxation_and_ground_state": ["The learned potential PET-MAD, first guess at the structure, which DFT may not use (10 atoms): 10 s on 4 vCPUs (AMD EPYC).", "Our DFT code, r²SCAN single point, 9 runs: from 11 s (10 atoms, 144 k-points, light settings) to 42 s (20 atoms, 72 k-points, spin-polarised, light settings) on 4 vCPUs (AMD EPYC), summing to 3.6 min.", "Our DFT code, r²SCAN single point, 2 runs (20 atoms, 72 k-points, spin-polarised, light settings): 20 to 22 s each on 16 vCPUs (AMD EPYC).", "Our DFT code, r²SCAN relaxation, 3 runs (10 atoms, 196 k-points): from 8 s (2 steps) to 38 s (spin-polarised, 8 steps) on 16 vCPUs (AMD EPYC), summing to 71 s.", "Our DFT code, r²SCAN single point with band energies (10 atoms, 256 k-points, bands at 121 k-points): 18 s on 16 vCPUs (AMD EPYC).", "Our DFT code, r²SCAN single point with density of states (10 atoms, 147 k-points, 1,176-point k-mesh for the density of states): 14 s on 16 vCPUs (AMD EPYC).", "Our DFT code, r²SCAN+SOC single point with density of states (10 atoms, 147 k-points, 1,176-point k-mesh for the density of states): 29 s on 16 vCPUs (AMD EPYC).", "Together these used 61 vCPU-minutes."]}}